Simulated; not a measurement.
{"formula": "YRh4CuGa2", "space_group": "P4/mmm", "property": "plasma frequency and Fermi velocity", "method": {"name": "r²SCAN", "program": "The DFT code and BoltzTraP2 26.3.1", "known_error": "In our tests on 28 metals, its plasma frequencies missed the measured ones by 13% in the median and were mostly too high, most of all in the magnets Fe and FeSn, at 1.7 and 2.6 times the measured."}, "notes": ["BoltzTraP2 interpolated the bands from 168 irreducible k-points. The sums over the Fermi surface are at 300 K, without spin–orbit coupling. The plasma frequency is Drude's, unscreened. All electrons are taken to have one mean free path λ, which isn't calculated. Correlations that make electrons heavier are left out."], "values": {"plasma_frequency_eV": 3.74, "rms_fermi_velocity_1e5_m_per_s": 4.45, "resistivity_times_mean_free_path_1e-16_ohm_m2": 16.8, "lowest_plasma_frequency_eV": 3.23, "highest_plasma_frequency_eV": 3.97, "resistivity_times_mean_free_path_along_best_axis_1e-16_ohm_m2": 15.4, "resistivity_times_mean_free_path_along_worst_axis_1e-16_ohm_m2": 20.6}, "structure": {"cell": {"a": 4.342, "c": 6.239}, "sites": [["Y", "1a", 0, 0, 0], ["Rh", "4i", 0, 0.5, 0.2728], ["Cu", "1d", 0.5, 0.5, 0.5], ["Ga", "1b", 0, 0, 0.5], ["Ga", "1c", 0.5, 0.5, 0]], "relaxed_in": "r²SCAN", "starting_structure": "a calculated one from the Open Quantum Materials Database"}, "ground_state": {"method": "r²SCAN", "program": "dft", "energy_above_hull_meV_per_atom": 51, "magnetic_order": "none"}, "notes_on_the_results": {"notes": ["The plasma frequency is 3.97 eV in the ab plane and 3.23 along c, with a root mean square of 3.74. On their own k-mesh, these sums have 0.40 states per eV and atom at the Fermi level.", "The resistivity times λ is 15.4 × 10⁻¹⁶ Ω m² in the ab plane and 20.6 along c, with a harmonic mean of 16.8."]}, "run_times": {"this_property": ["r²SCAN single point with band energies, 2 runs (8 atoms, 392 k-points): 14 s (bands at 168 k-points) and 17 s (bands at 75 k-points) on 4 vCPUs (AMD EPYC).", "r²SCAN single point with band energies (8 atoms, 392 k-points, bands at 320 k-points): 12 s on 16 vCPUs (AMD EPYC).", "BoltzTraP2, band interpolation and Boltzmann transport, 2 runs (8 atoms, 7 bands): 7 s (168 irreducible k-points) and 8 s (75 irreducible k-points) on 4 vCPUs (AMD EPYC).", "Together these used 6.3 vCPU-minutes."]}}